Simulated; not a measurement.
{"material": "amorphous Zn₃₆Sn₃₁In₂₀W₁₃ oxide", "nominal_atomic_percent": {"In": 7.49, "O": 62.55, "Sn": 11.61, "W": 4.87, "Zn": 13.48}, "how_its_cells_were_made": "The learned potential PET-MAD-S 1.6 cooled 6 melts of about 102 atoms (starting temperature 3300 to 3900 K) at 72 to 85 K/ps, with its pressure corrected to DFT's, to 45% of their starting temperature, and then to 300 K in a few ps. VASP, in r²SCAN+rVV10 without spin, then relaxed each glass's atoms and volume at 0 K. Springs kept the hot anions from pairing. So fast a quench leaves more disorder than a real glass has, and the composition may really crystallise or unmix.", "cell": "Number 6 of 6. One cell's values scatter about the glass's.", "atoms_in_the_cell": {"In": 8, "O": 63, "Sn": 11, "W": 5, "Zn": 14}, "structure": {"method": "A learned potential's quench, last relaxed in r²SCAN+rVV10 by our DFT code.", "cubic_cell_side_angstrom": 10.824, "positions_angstrom": {"In": [[3.81, 5.64, 3.49], [6.73, 9.8, 1.98], [4.13, 1.15, 10.27], [3.35, 9.82, 2.47], [6.82, 6.39, 9.31], [10.24, 2.88, 5.58], [3.54, 2.77, 5.96], [10.77, 9.88, 2.52]], "O": [[7.51, 5.13, 1.19], [9.15, 0.16, 1.87], [3.62, 10.01, 0.19], [8.6, 6.18, 3.19], [2.44, 4.21, 2.44], [0.34, 3.57, 9.4], [8.9, 2.46, 0.14], [7.42, 8.07, 8.11], [2.92, 9.76, 4.79], [10.34, 5.42, 1.31], [8.25, 3.5, 3.07], [3.82, 6.21, 1.43], [9.36, 1.33, 4.48], [6.59, 2.18, 1.44], [1.91, 7.11, 6.15], [0.1, 1.42, 6.98], [7.82, 4.37, 9.05], [2.0, 5.32, 10.71], [1.75, 0.4, 2.24], [5.37, 4.06, 2.67], [3.78, 2.27, 3.9], [5.44, 4.62, 10.49], [3.28, 5.86, 8.25], [2.11, 0.9, 9.71], [5.34, 2.83, 7.12], [8.29, 0.45, 8.76], [5.42, 7.5, 10.21], [10.48, 10.51, 10.09], [0.61, 5.9, 8.39], [10.09, 7.59, 7.17], [3.3, 8.75, 7.96], [6.93, 10.47, 0.12], [3.61, 4.91, 5.44], [1.61, 8.87, 1.5], [5.94, 5.44, 7.59], [0.19, 2.77, 2.07], [6.92, 4.63, 5.03], [3.82, 2.35, 1.23], [3.24, 3.4, 9.64], [7.39, 7.77, 1.45], [9.96, 8.11, 1.63], [0.8, 9.81, 7.32], [6.04, 10.76, 6.3], [0.29, 9.58, 4.51], [4.92, 10.73, 8.63], [4.98, 8.08, 5.87], [6.43, 1.84, 4.21], [2.01, 3.62, 7.33], [7.28, 9.77, 3.94], [7.74, 1.97, 6.68], [4.98, 0.38, 2.39], [5.01, 8.63, 2.61], [8.82, 6.65, 10.2], [1.37, 8.13, 9.8], [9.17, 4.3, 6.75], [3.07, 0.79, 6.62], [1.88, 6.7, 3.26], [1.33, 1.92, 4.73], [6.0, 2.18, 9.63], [8.76, 10.04, 6.39], [0.34, 4.49, 4.68], [7.82, 7.4, 5.39], [5.86, 6.36, 3.38]], "Sn": [[7.19, 3.96, 6.87], [1.98, 2.28, 2.83], [3.69, 4.32, 0.71], [1.36, 7.96, 7.84], [1.31, 0.13, 5.69], [8.71, 0.43, 10.72], [6.49, 1.01, 8.02], [1.59, 9.97, 10.51], [7.67, 0.49, 5.14], [7.15, 3.49, 10.81], [4.2, 9.84, 6.52]], "W": [[8.92, 6.74, 1.18], [8.52, 8.25, 6.73], [7.27, 4.98, 3.29], [1.99, 4.8, 8.88], [5.39, 2.11, 2.8]], "Zn": [[1.63, 5.28, 5.75], [9.74, 4.7, 8.56], [6.14, 8.1, 4.33], [4.56, 8.98, 9.53], [5.47, 7.21, 1.3], [0.55, 5.13, 2.92], [4.91, 3.94, 8.69], [1.63, 8.12, 4.53], [10.57, 3.62, 0.42], [9.31, 1.99, 2.6], [10.01, 10.8, 7.98], [1.95, 6.99, 1.1], [1.2, 1.98, 8.47], [4.43, 6.42, 6.65]]}}, "density": {"method": "The volume that VASP's r²SCAN+rVV10 gave after the learned potential's quench.", "known_error": "It was 4% from the measured density (root mean square) in 45 oxide glasses and dense films.", "g_per_cm3": 6.63}, "thermal_conductivity": {"method": "Calculated by the harmonic theory of Allen and Feldman, in r²SCAN+rVV10 without spin, by our plane-wave PAW DFT code. That relaxed the cell's atoms again at its volume, to 0.003 eV/Å, and found its force constants by perturbation theory, at 500 eV and Γ. They were interpolated to 4×4×4 wavevectors, with the long-ranged forces of the Born charges. A mode's diffusivity sums its couplings to the others by the heat flux, and we gave that sum's delta function a Gaussian's standard deviation of 0.99 meV, which is four spacings of the lower half of the modes. The modes have Bose–Einstein statistics, and the structure is frozen at every temperature. Anharmonicity, the long free paths of sound waves, any electrons' heat and a film's interfaces are left out.", "known_error": "It usually reads low, and it failed its check on films. For about 55 bulk oxide glasses at room temperature, it gave a median 0.8 of the measured value, and 0.65 to 1.1 for eight in ten. About a quarter of those were measured as diffusivities, which we multiplied by our own heat capacities. For 19 oxide and nitride films the median was 0.8 too, but that range was 0.5 to 1.6, and it predicted the changes between one laboratory's films no better than assuming none. In–Zn and In–Ga–Zn oxides read 0.45 to 0.75, and no oxide of Hf or Zr could be checked. Other temperatures are nearly unchecked, and the cold values can be much lower still, as Si₃N₄'s was at 100 K.", "cautions": ["Some of these results are doubtful; see the notes after them."], "at_300_k_w_per_m_k": 0.715, "along_x_y_and_z_at_300_k_w_per_m_k": [0.694, 0.712, 0.738], "by_temperature_w_per_m_k": {"100 K": 0.405, "150 K": 0.532, "200 K": 0.617, "250 K": 0.675, "300 K": 0.715, "400 K": 0.764, "500 K": 0.791, "600 K": 0.807}, "notes_on_the_results": {"cautions": ["In this cell, the Bragg reflections are near or over our limit for a glass, so there may be some crystalline order."]}}, "dielectric_response": {"method": "Perturbation theory in r²SCAN+rVV10 by our DFT code, on a shifted 2×2×2 mesh, with the ions' part from the harmonic modes at Γ. One soft mode can dominate that part in a cell.", "known_error": "These weren't themselves checked against measurements. In 356 oxide cells both constants were a median 2% above those of a method in VASP, whose static constant erred by about 25% against measured oxides. That one was 1.6 to 1.8 times too high for five of nine films with much La or Zr, and only 0.4 to 0.6 of the four highest measured constants, those of Nb₂O₅, SrTa₂O₆, LaLuO₃ and a bismuth borate.", "electronic_dielectric_constant": 4.38, "static_dielectric_constant": 17.0, "mean_born_charges_e": {"In": 3.45, "O": -2.13, "Sn": 4.14, "W": 5.89, "Zn": 2.26}}, "run_times": ["r²SCAN+rVV10 relaxation, perturbation theory with a field and Allen–Feldman sums in our DFT code (101 atoms): 777 s on 16 vCPUs (AMD EPYC)."]}